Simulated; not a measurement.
{"step": "CuCl* → Cu* + Cl*", "covered_by": "Cu*, 8 in the cell, or 5.5 a nm²", "face": "θ-CuAl₂(001)", "about": "Part of a network of reactions for the thermal atomic layer deposition of CuAl2 on itself. The slab was cut from the crystal at rev-vdW-DF2's lattice (a = 6.044, c = 4.870 Å), and is 7.1 Å thick, with its lowest 55% of atoms held and Al outermost. In rev-vdW-DF2 it had the lowest surface energy of 29 endings of 9 low-index faces that aren't polar, each in its smallest cell, at chemical potentials midway between those of the film's equilibria with its two neighbouring solids. In rev-vdW-DF2's tests of this slab with Cl, CO and an adatom, a finer k-mesh than the energies' moved an energy of adsorption by up to 0.07 eV (5.8%), a wider cell (where the site was the same) by 0.02 eV (1.8%), and more held layers by 0.10 eV (8.0%), where the percentages are of those energies' mean size. The film is taken to be this form of the crystal, though it may grow in another, or be amorphous.", "method": "Plane-wave PAW DFT in our DFT code. rev-vdW-DF2 made the structures and vibrations, from starts that learned potentials proposed, and r²SCAN+rVV10, optB88-vdW and RPBE are single points on those structures. optB88-vdW is close kin to rev-vdW-DF2, so their agreement shows little. RPBE has no dispersion, so it binds large fragments too weakly, to the slab and to each other. A star marks what is adsorbed. Energies are electronic, with no zero-point energy unless they say so. PET-MAD ran with D3 dispersion. The slab is Al64Cu24, with its lowest 48 atoms held, in a cell of 1.46 nm² by 22.5 Å, with a dipole correction. Its k-mesh is 3×3 for structures and 3×3 for energies, which are extrapolated from a Gaussian smearing of 0.2 eV. Each energy had a search for lower electronic states. rev-vdW-DF2's also tested for a magnet, and the other methods have spin only where it found one. In a bond or a structure the slab's atoms are marked (s) and the layer's (l), and z is from the slab's highest atom under the layer alone. Atoms count as bonded within 1.22 times the sum of their covalent radii plus 0.1 Å, and hollows of different stacking aren't told apart. Wavenumbers are with the slab held still, so by the reduced mass the stretch of a bond to one of its atoms is too low, by up to about half where that atom is much the lighter. The layer is held still too, so the stretch of a heavy atom's bond to one of its light atoms can be several times too low. The layer serves as the surface. Its atoms stay near their places in the lowest arrangement found in which all touch the slab, and none of the slab's moves by over about 1.8 Å. Each energy is taken against that layer alone. Whatever the equation names is added to the whole layer. Whether such a layer would form, or last at a process's temperature, isn't tested here. Each reactant and product is at its lowest found, in a cell of its own with the whole layer.", "the_layer_alone_in_rev-vdW-DF2": {"copies_by_their_bonds": {"Cu to 4 Al and 1 Cu": 3, "Cu to 5 Al and 2 Cu": 2, "Cu to 4 Al": 1, "Cu to 4 Al and 2 Cu": 1, "Cu to 6 Al and 2 Cu": 1}, "contacts_of_bonding_length_between_copies": {"Cu–Cu": 6}, "it_rebuilds_the_face": "It moves atoms of the slab by up to about 1.2 Å."}, "search": "The learned potential PET-MAD began 18 scans and 40 guesses with the bonds half made, and refined the lowest. Another search began from a low pose of CuCl* that DFT had relaxed. DFT tried only the lowest few paths, and a lower one may exist. Moves between sites are taken to be faster than the step.", "known_errors": ["Against 15 barriers of small molecules on Ru, Rh, Ir and NiAl, derived from measurements (three are those of functionals that match molecular beams, one of them RPBE), the mean absolute error was 0.41 eV (46% of the mean size) in rev-vdW-DF2, 0.50 (55%) in r²SCAN+rVV10, 0.35 (39%) in optB88-vdW and 0.16 (18%) in RPBE. On average rev-vdW-DF2 put the 7 from the gas 0.56 eV (77%) too low, the 5 splittings on the surface 0.29 eV (31%) too low and the 3 recombinations 0.28 eV (22%) too high. In rev-vdW-DF2, 29 differences between them of over 0.2 eV (0.87 on average) were 58% off, and 86% had the right sign. So rev-vdW-DF2 missed our pass mark (0.2 eV and 25%, with differences under 50% off and 85% right in sign). RPBE met it. Trends between faces are barely tested. No measured case had a halogen, a precursor or a large ligand, or was on Mo or a silicide.", "In all 26 whole reactions that were checked against tabulated enthalpies (of metal halides, carbonyls and RuO₄), all four methods put the way from the gaseous precursor to the film too far uphill, by a mean 1.6 to 1.9 eV a molecule (47% to 57% of the mean size). Their spread doesn't show this error, and how it's shared among the steps is unknown.", "That check is of clean faces. Among spectators only two values were checked, water's binding among O on Ru and CO's barrier to burning among O on Rh (with 0.44 of a layer, against the measured 0.5), and the mean absolute error was 0.18 eV (20% of the mean size) in rev-vdW-DF2, 0.33 (37%) in r²SCAN+rVV10, 0.18 (21%) in optB88-vdW and 0.27 (30%) in RPBE. These are too few for a pass.", "A lower arrangement may exist. A fragment that is no step's reactant has seldom had such a start.", "Of 161 random states and tops on covered faces, a search twice as long from another seed found one lower by over 0.1 eV for 29 (18%), by 1.12 eV at most, and only a higher one for 25. It found one for 1 of the 2 that had none.", "In 14 random cases with no spin in the narrower cells, VASP's r²SCAN+rVV10 gave the saddles' heights over their two ends within 0.008 eV of this program's on average (1.0% of their mean size), and 0.04 eV at worst."], "outcome": "The top is a saddle that was converged on DFT's forces, with a negative curvature along its mode. DFT relaxations from its two sides gave the structures before and after it. Those could stop at 0.05 eV/Å, so either may be a shelf and no true minimum.", "top_above_the_reactants_eV": {"covered": {"r²SCAN+rVV10": 0.32, "optB88-vdW": 0.23, "RPBE": 0.22}}, "top_above_the_free_molecule_eV": {"covered": {"r²SCAN+rVV10": -3.79, "optB88-vdW": -3.42, "RPBE": -2.79, "signs": "agree"}}, "top_above_the_products_eV": {"covered": {"r²SCAN+rVV10": 0.52, "optB88-vdW": 0.82, "RPBE": 0.57}}, "reaction_energy_eV": {"covered": {"rev-vdW-DF2": -0.41, "r²SCAN+rVV10": -0.2, "optB88-vdW": -0.59, "RPBE": -0.34, "range": "0.39 eV, 101% of their mean size (0.39 eV without RPBE)", "signs": "agree"}}, "rates": {"about": "By transition-state theory, at kT/h over the highest in free energy of the top and the two sides, with no tunnelling, diffusion or count of equivalent paths. Where two fragments meet, a constant is per site, and is to be multiplied by both coverages. The adsorbate's atoms vibrate harmonically on a rigid slab, with imaginary modes and those under 50 cm⁻¹ raised to that, which understates the entropy of what is loosely bound. They leave out the layer's own vibrations and the entropy of its arrangements.", "°C": [200, 300, 400], "forward": {"rev-vdW-DF2_zero_point_change_to_the_top_eV": -0.01, "rev-vdW-DF2_prefactor_over_the_top_at_300_°C_per_s": "3.0e+12", "log10_rate_constant_per_s": {"rev-vdW-DF2": [9.9, 10.4, 10.7], "r²SCAN+rVV10": [9.1, 9.7, 10.1], "optB88-vdW": [10.1, 10.5, 10.8], "RPBE": [10.2, 10.6, 10.9], "range": [1.1, 0.9, 0.8], "range_without_RPBE": [1.0, 0.8, 0.7]}}, "backward": {"rev-vdW-DF2_zero_point_change_to_the_top_eV": -0.01, "rev-vdW-DF2_prefactor_over_the_top_at_300_°C_per_s": "2.0e+12", "log10_rate_constant_per_s": {"rev-vdW-DF2": [5.4, 6.6, 7.4], "r²SCAN+rVV10": [6.8, 7.8, 8.5], "optB88-vdW": [3.7, 5.2, 6.2], "RPBE": [6.3, 7.4, 8.1], "range": [3.1, 2.6, 2.3], "range_without_RPBE": [3.1, 2.6, 2.3]}}, "from_the_gas": {"about": "Of an ideal gas that is trapped at every collision, and then either leaves or takes this step, on 15 sites a nm².", "collisions_per_site_and_s_at_10_Pa": [8100.0, 7400.0, 6800.0], "log10_chance_per_collision": {"rev-vdW-DF2": [0.0, 0.0, 0.0], "r²SCAN+rVV10": [0.0, 0.0, 0.0], "optB88-vdW": [0.0, 0.0, 0.0], "RPBE": [0.0, 0.0, 0.0], "range": [0.0, 0.0, 0.0], "range_without_RPBE": [0.0, 0.0, 0.0]}}}, "in_rev-vdW-DF2": {"apart": {"CuCl*": "Cu to 3 Al and 3 Cu; Cl to 1 Al", "Cu*": "Cu to 4 Al and 1 Cu", "Cl*": "Cl to 1 Al"}, "along_the_path": {"before": {"eV_against_the_top_on_the_structures_mesh": -0.28, "parting_Cu1–Cl2_Å": 2.29, "bonded": "Cu to 4 Al and 3 Cu; Cl to 1 Al"}, "top": {"eV_against_the_top_on_the_structures_mesh": 0.0, "parting_Cu1–Cl2_Å": 3.03, "bonded": "Cu to 4 Al and 3 Cu; Cl to 1 Al"}, "after": {"eV_against_the_top_on_the_structures_mesh": -0.43, "parting_Cu1–Cl2_Å": 4.3, "bonded": "Cu to 4 Al and 3 Cu; Cl to 2 Al"}}, "at_the_top": {"bonds_to_the_slab_Å": {"Cu1–Cu(s)": [2.35], "Cu1–Al(s)": [2.51, 2.58, 2.58, 2.58], "Cu1–Cu(l)": [2.64, 2.73], "Cl2–Al(s)": [2.17]}, "bader_charge_e": -1.34, "bader_charges_e": {"Cu1": -0.56, "Cl2": -0.79}, "work_function_eV": {"the_layer_alone": 4.53, "with_it": 4.79}, "wavenumbers_cm-1": "60i 57 102 138 170 296", "structure_Å": "Cu1 0.00 0.00 0.41; Cl2 -1.39 -1.54 2.62; Cu(s) 0.23 0.30 -1.91; Al(s) 1.70 1.82 0.11; Al(s) 2.23 -0.76 -0.63; Al(s) -2.15 0.66 -0.85; Al(s) -1.92 -1.71 0.53; Cu(l) -0.58 2.46 -0.62; Cu(l) -0.19 -2.13 -1.13"}}, "notes": ["The equation's Cu* is a further atom on the whole layer, which is often bound more weakly than the layer's own, and its coverage isn't the layer's.", "On the clean face's lowest proposed path DFT found no saddle, as it only falls towards the products, so there is no top to compare."], "doubts": ["Some of these results are doubtful; see the notes after them."], "notes_on_the_results": {"doubts": ["In rev-vdW-DF2 4 of 5 starts of CuCl* didn't stay as they were. The lowest of those moved an atom of the surface by 1.7 Å, 0.37 eV below the given state, which may be short-lived.", "Cu* moves distant atoms of the slab or the layer by up to 1.26 Å, so its energy may include a change of the face itself.", "In rev-vdW-DF2 1 of 5 starts of Cu* didn't stay as they were. The lowest of those moved an atom of the surface by 1.7 Å, 0.10 eV below the given state, which may be short-lived.", "Cu* on the clean face moves distant atoms of the slab by up to 0.63 Å, so its energy may include a change of the face itself.", "The top moves distant atoms of the slab or the layer by up to 0.47 Å, so its energy may include a change of the face itself."]}, "run_times": ["a search for a fragment's layers with the learned potential PET-MAD (123 atoms): 3,510 s on 16 vCPUs (AMD EPYC).", "anneals by molecular dynamics, and relaxations with a learned potential, and not DFT (96 atoms): 100 s on one shared H100.", "relaxations with a learned potential, and not DFT (96 atoms): 1 s on one shared H100.", "rev-vdW-DF2 relaxation of a slab in our DFT code, 4 runs (96 atoms): 126 to 241 s each on 16 vCPUs (AMD EPYC).", "rev-vdW-DF2 single point on a slab in our DFT code, with a search for lower electronic states, 5 runs (96 to 98 atoms): 56 to 358 s each on 16 vCPUs (AMD EPYC, Intel Xeon).", "a search for a fragment's poses with the learned potential PET-MAD (98 atoms): 328 s on 16 vCPUs (Intel Xeon).", "a search for a step's saddles with the learned potential PET-MAD, 2 runs (98 atoms): 423 to 593 s each on 16 vCPUs (AMD EPYC, Intel Xeon).", "rev-vdW-DF2 search for a saddle and its ends in our DFT code, with the learned potential PET-MAD choosing the steps, 2 runs (98 atoms): 1,897 to 2,553 s each on 16 vCPUs (AMD EPYC).", "r²SCAN+rVV10 single point on a slab in our DFT code, with a search for lower electronic states, 3 runs (96 to 98 atoms): 164 to 454 s each on 16 vCPUs (AMD EPYC, Intel Xeon).", "optB88-vdW single point on a slab in our DFT code, with a search for lower electronic states, 3 runs (96 to 98 atoms): 37 to 52 s each on 16 vCPUs (AMD EPYC).", "RPBE single point on a slab in our DFT code, with a search for lower electronic states, 3 runs (96 to 98 atoms): 30 to 69 s each on 16 vCPUs (AMD EPYC, Intel Xeon).", "rev-vdW-DF2 force constants of an adsorbate by finite differences in our DFT code (98 atoms): 547 s on 16 vCPUs (AMD EPYC)."]}